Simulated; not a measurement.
{"fragment": "Al(dmap)Cl2", "formula": "AlC5H12NOCl2", "abbreviations": {"dmap": "1-dimethylamino-2-propoxide, C5H12NO"}, "face": "NiAl(100)", "about": "Part of a network of reactions for the thermal atomic layer deposition of NiAl on itself. The slab was cut from the crystal at rev-vdW-DF2's lattice (a = 2.881 Å), and is 8.6 Å thick, with its lowest 57% of atoms held and Al outermost. In rev-vdW-DF2 its surface energy is 26% above that of the lowest face that was tried, (110), at chemical potentials midway between those of the film's equilibria with its two neighbouring solids. In rev-vdW-DF2's tests of this slab with Cl, CO and an adatom, a finer k-mesh than the energies' moved an energy of adsorption by up to 0.02 eV (1.4%), a wider cell (where the site was the same) by 0.007 eV (0.4%), and more held layers by 0.03 eV (1.9%), where the percentages are of those energies' mean size.", "method": "Plane-wave PAW DFT. rev-vdW-DF2 made the structures and vibrations, from starts that learned potentials proposed, and r²SCAN+rVV10, optB88-vdW and RPBE are single points on those structures. optB88-vdW is close kin to rev-vdW-DF2, so their agreement shows little, and RPBE has no dispersion, so it binds large fragments too weakly. A star marks what is adsorbed. Each fragment is alone in its cell on a clean face, where a film that grows is crowded and rough. Energies are electronic, with no zero-point energy unless they say so. The slab is Al72Ni54, with its lowest 72 atoms held, in a cell of 1.49 nm² by 27.5 Å, with a dipole correction. Its k-mesh is 2×2 shifted for structures and 3×3 shifted for energies, which are extrapolated from a Gaussian smearing of 0.2 eV. Each energy had a search for lower electronic states. rev-vdW-DF2's also tested for a magnet, and the other methods have spin only where it found one. Free molecules and solids were relaxed in rev-vdW-DF2 too, in cells and meshes of their own, and each method has one cutoff for them and the slab. Atoms count as bonded within 1.22 times the sum of their covalent radii plus 0.1 Å, and hollows of different stacking aren't told apart. Wavenumbers are with the slab held still, so by the reduced mass the stretch of a bond to one of its atoms is too low, by up to about half where that atom is much the lighter.", "search": "The learned potential PET-MAD relaxed 112 starts, which were made by docking it at random sites. It then tried 96 changes to the lowest. Another learned potential relaxed 144 more starts. DFT relaxed 4 of the proposed structures.", "known_errors": ["Against 9 binding energies of H, O and small molecules on Ru, Rh and Ir, derived from measurements, the mean absolute error was 0.33 eV (29% of the mean size) in rev-vdW-DF2, 0.49 (43%) in r²SCAN+rVV10, 0.33 (29%) in optB88-vdW and 0.29 (25%) in RPBE. In rev-vdW-DF2, all of them were too strong. RPBE's error is mostly that of NH₃ and two alkanes, which it binds too weakly or not at all. In rev-vdW-DF2, 7 differences between them of over 0.2 eV (0.61 on average) were 25% off, and 100% had the right sign. So rev-vdW-DF2 missed our pass mark (0.2 eV and 25%, with differences under 50% off and 85% right in sign). Trends between faces are barely tested. No measured case had a halogen, a precursor or a large ligand, or was on Mo or a compound.", "In all 26 whole reactions that were checked against tabulated enthalpies (of metal halides, carbonyls and RuO₄), all four methods put the way from the gaseous precursor to the film too far uphill, by a mean 1.6 to 1.9 eV a molecule (47% to 57% of the mean size). Their spread doesn't show this error, and how it's shared among the steps is unknown.", "A random 75 early fragments were searched again, about three times as hard and from another seed. In rev-vdW-DF2 that found a state over 0.1 eV lower (3% of a mean formation energy) in 6 of them, by at most 0.8 eV. The larger ones among them had had about 50 to 65 starts on PET-MAD, where later ones have 112."], "first_starts_that_became_something_else_on_PET-MAD": {"Al(dmap)Cl* + Cl*": 56, "Al(dmap)* + 2 Cl*": 1}, "adsorption_energy_eV": {"reaction": "Al(dmap)Cl2(g) → Al(dmap)Cl2*", "rev-vdW-DF2": -2.62, "r²SCAN+rVV10": -2.85, "optB88-vdW": -2.69, "RPBE": -1.01, "range": "1.84 eV, 80% of their mean size (0.23 eV without RPBE)", "signs": "agree"}, "formation_energy_eV": {"reaction": "Al(solid) + 5 CH4(g) + H2O(g) + NH3(g) + 2 HCl(g) → Al(dmap)Cl2* + 7.5 H2(g)", "rev-vdW-DF2": -2.13, "r²SCAN+rVV10": -2.01, "optB88-vdW": -2.56, "RPBE": 1.09, "range": "3.65 eV, 187% of their mean size (0.55 eV without RPBE)", "signs": "differ, but only by RPBE's"}, "desorption": {"about": "Whole, by detailed balance with an ideal gas, assuming that every collision sticks with no barrier, on 15 sites a nm². It may react sooner. The adsorbate's atoms vibrate harmonically on a rigid slab, with imaginary modes and those under 50 cm⁻¹ raised to that, which understates the entropy of what is loosely bound.", "°C": [200, 300, 400], "rev-vdW-DF2_zero_point_change_on_adsorbing_eV": 0.01, "free_energy_of_adsorption_at_10_Pa_eV": {"rev-vdW-DF2": [-1.17, -0.87, -0.58], "r²SCAN+rVV10": [-1.4, -1.1, -0.81], "optB88-vdW": [-1.24, -0.94, -0.65], "RPBE": [0.44, 0.74, 1.03]}, "log10_rate_constant_per_s": {"rev-vdW-DF2": [-8.7, -4.0, -0.7], "r²SCAN+rVV10": [-11.1, -6.0, -2.4], "optB88-vdW": [-9.4, -4.6, -1.2], "RPBE": [8.5, 10.2, 11.4], "range": [19.6, 16.2, 13.8], "range_without_RPBE": [2.4, 2.0, 1.7]}}, "in_rev-vdW-DF2": {"bonded": "Al to 3 Al; O to 1 Al; Cl to 1 Al (×2)", "bonds_to_the_slab_Å": {"Al1–Al(s)": [2.56, 2.93, 3.01], "O8–Al(s)": [1.87], "Cl21–Al(s)": [2.37], "Cl22–Al(s)": [2.36]}, "own_bonds_Å": {"C2–C6": 1.52, "Al1–O8": 1.9, "C6–O8": 1.44, "C6–C9": 1.53, "Al1–N12": 2.06, "C9–N12": 1.49, "N12–C13": 1.48, "N12–C17": 1.49, "Al1–Cl21": 2.46, "Al1–Cl22": 2.45}, "bader_charge_e": -1.45, "bader_charges_e": {"Al1": 1.3, "C2": 0.01, "C6": 0.48, "O8": -1.45, "C9": 0.28, "N12": -1.12, "C13": 0.3, "C17": 0.27, "Cl21": -0.89, "Cl22": -0.88}, "work_function_eV": {"clean": 4.24, "with_it": 2.92}, "largest_move_of_a_slab_atom_Å": 0.17, "wavenumbers_cm-1": "46 52 71 76 103 125 136 144 156 173 191 198 214 228 247 260 277 281 304 316 367 391 418 489 494 510 599 818 850 903 921 980 1000 1048 1069 1082 1110 1168 1171 1224 1268 1293 1322 1350 1358 1394 1414 1421 1426 1432 1435 1444 1452 1455 2865 2922 2926 2932 2936 2992 2997 3008 3009 3024 3037 3060", "poses_and_their_eV_above_it_on_the_structures_mesh": [["Al to 3 Al; O to 1 Al; Cl to 1 Al (×2)", 0.0], ["Al to 3 Al; O to 1 Al; Cl to 1 Al (×2)", 0.06]], "structure_Å": "Al1 0.00 0.00 2.04; C2 1.06 3.79 3.26; H3 0.98 4.53 2.45; H4 2.09 3.38 3.26; H5 0.87 4.31 4.21; C6 0.05 2.67 3.07; H7 -0.96 3.10 2.94; O8 0.33 1.86 1.91; C9 0.10 1.72 4.27; H10 -0.36 2.20 5.15; H11 1.16 1.50 4.49; N12 -0.57 0.43 3.98; C13 -0.19 -0.57 5.01; H14 -0.72 -1.51 4.81; H15 -0.46 -0.20 6.01; H16 0.89 -0.75 4.96; C17 -2.05 0.59 3.98; H18 -2.39 0.93 4.97; H19 -2.35 1.33 3.22; H20 -2.52 -0.36 3.72; Cl21 0.20 -2.44 2.32; Cl22 2.42 -0.12 2.42; Al(s) -1.66 -0.09 0.09; Al(s) 0.44 -2.16 -0.02; Al(s) 0.44 2.12 0.06; Al(s) 2.57 -0.07 0.06"}, "run_times": ["a search for a fragment's poses with the learned potential PET-MAD (148 atoms): 853 s on 16 vCPUs (AMD EPYC).", "relaxations with a learned potential, and not DFT (148 atoms): 18 s on one shared H100.", "rev-vdW-DF2 relaxation of a slab, 5 runs (126 to 148 atoms): 69 to 869 s each on 16 vCPUs (AMD EPYC, Intel Xeon).", "rev-vdW-DF2 single point on a slab, with a search for lower electronic states, 3 runs (126 to 148 atoms): 41 to 894 s each on 16 vCPUs (AMD EPYC, Intel Xeon).", "r²SCAN+rVV10 single point on a slab, with a search for lower electronic states, 2 runs (126 to 148 atoms): 311 to 645 s each on 16 vCPUs (Intel Xeon).", "optB88-vdW single point on a slab, with a search for lower electronic states, 2 runs (126 to 148 atoms): 100 to 259 s each on 16 vCPUs (AMD EPYC, Intel Xeon).", "RPBE single point on a slab, with a search for lower electronic states, 2 runs (126 to 148 atoms): 85 to 196 s each on 16 vCPUs (AMD EPYC, Intel Xeon).", "rev-vdW-DF2 force constants of an adsorbate by finite differences in the DFT code, 4 runs (148 atoms): 947 to 2,109 s each on 16 vCPUs (AMD EPYC, Intel Xeon)."]}